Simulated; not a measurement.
{"formula": "MgHgSi2As4", "space_group": "I-4", "property": "surface energy and band edges", "of": {"face": "(0 0 1)", "terminations": ["HgSi, with 2 As at 1.39 Å beneath it as cut", "2 As, with MgSi at 1.33 Å beneath it as cut"]}, "method": {"name": "r²SCAN on a slab", "program": "dft"}, "notes": ["The cut breaks 5.7 Hg–As (2.66 Å) and 5.7 Si–As (2.36 Å) bonds per nm², for the two new faces together.", "The slab's two sides differ, so its energy and stress are their means, and any pair of numbers is in the order of the terminations.", "The slab is bare and stoichiometric. A learned potential (PET-OMat) chose its cut.", "The values leave out spin–orbit coupling."], "caution": "Some of these results are doubtful; see the notes after them.", "structure": {"cell": {"a": 5.901, "c": 10.878}, "sites": [["Mg", "2a", 0, 0, 0], ["Hg", "2c", 0, 0.5, 0.25], ["Si", "2b", 0, 0, 0.5], ["Si", "2d", 0, 0.5, 0.75], ["As", "8g", 0.2115, 0.2543, 0.6225]], "relaxed_in": "r²SCAN", "starting_structure": "a calculated one from the Open Quantum Materials Database", "slab": {"atoms": 64, "thickness_A": 21.8, "surface_cell": {"a": 8.34, "b": 8.34, "gamma": 90.0}}}, "values": {"mean_surface_energy_J_per_m2": null, "ionisation_energy_eV": null, "electron_affinity_eV": null}, "ground_state": {"method": "r²SCAN", "program": "dft", "energy_above_hull_meV_per_atom": 17, "magnetic_order": "none"}, "notes_on_the_results": {"notes": ["As cut, the slab has an electric field inside, from a polar cut or from charge that passes between its sides, and it wasn't relaxed. Another termination of this face needn't have one. Such a field tilts a slab's levels, and makes its energy depend on its thickness. So its figures are unreliable, and none is given as a value.", "The remaining notes are on the crystal's structure and ground state.", "Without spin–orbit coupling, a narrow gap in r²SCAN of a compound of Sb, Te, Hg or Tl can be too wide as well as too narrow."], "on_the_method": {"known_error": "None applies, since it gives no value."}}, "run_times": {"this_property": ["The learned potential PET-OMat, first guess at the structure, which DFT may not use (8 atoms): 12 s on 4 vCPUs (AMD EPYC).", "The learned potential PET-OMat, screening and relaxations of candidate slabs, 3 runs (at most 128 atoms): from 80 s (1 face) to 7.4 min (14 faces) on 16 vCPUs, summing to 11 min.", "r²SCAN single point, 25 runs: from 16 s (40 atoms, 9 k-points, cell with vacuum) to 3.4 min (64 atoms, 48 k-points, cell with vacuum) on 16 vCPUs (AMD EPYC), summing to 27 min.", "r²SCAN single point, 7 runs: from 12 s (8 atoms, 60 k-points) to 36 s (24 atoms, 9 k-points, cell with vacuum) on 4 vCPUs, summing to 2.4 min.", "r²SCAN relaxation in a fixed cell (24 atoms, 9 k-points, cell with vacuum, 6 steps): 2.3 min on 4 vCPUs (Intel Xeon Platinum 8375C).", "r²SCAN relaxation in a fixed cell, 8 runs (cell with vacuum): from 43 s (48 atoms, 4 k-points, 10 steps) to 5.3 min (64 atoms, 24 k-points, 12 steps) on 16 vCPUs (AMD EPYC), summing to 16 min.", "r²SCAN single point with band energies, 3 runs (cell with vacuum): from 48 s (40 atoms, 9 k-points, bands at 20 k-points) to 3.3 min (64 atoms, 15 k-points, bands at 22 k-points) on 16 vCPUs (AMD EPYC), summing to 6.0 min.", "r²SCAN single point with band energies, 2 runs (8 atoms, bands at 1 k-point): 8 s (4×4×4 k-mesh) and 10 s (75 k-points) on 4 vCPUs (AMD EPYC).", "HSE06 single point with band energies (8 atoms, 75 k-points, bands at 3 k-points): 25 s on 16 vCPUs (AMD EPYC).", "HSE06 single point, 4 runs (cell with vacuum): from 30 s (24 atoms, 4 k-points) to 3.3 min (48 atoms, 6 k-points) on 16 vCPUs (AMD EPYC), summing to 8.1 min.", "Together these used 18 vCPU-hours.", "These runs were for 6 cuts of its faces together."]}}